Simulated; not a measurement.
{"formula": "TiV4Fe5", "space_group": "P4/mmm", "property": "relaxed structure and formation energy", "method": {"name": "r²SCAN", "program": "dft", "known_error": "On magnetic metals in our tests, it missed measured formation enthalpies by 0.08 eV per atom and volumes by 2% on average. Its competing phases and elements may have used any of our builds. Put on one zero, their energies agreed within 0.13 meV per atom in nine of ten, but about one magnetic run in fifty ended in another state."}, "notes": ["A learned potential took the relaxation's first steps, and DFT finished it. No distortion of lower symmetry was looked for, except any that an order of spins or orbitals brings, so the crystal may be unstable against one.", "The hull is built from a list of measured and predicted phases of these elements, in the same method. Most of those were relaxed by a learned potential and then loosely by DFT, which in a few left the potential's cell as it was.", "In our tests the cohesive energies of 22 transition metals missed by 0.4 eV per atom on average, and a compound carries its elements' errors in proportion.", "The states at the Fermi level are averaged over about 0.1 eV.", "A label such as V1 counts that element's sites, in the structure's order.", "The formation energy is relative to ω-Ti (lower in r²SCAN than its usual form), bcc V and ferromagnetic bcc Fe.", "Our list of phases has no other structure of this formula, so none was compared.", "r²SCAN puts the magnetic metals Cr, Fe and Co too low in energy beside many of their compounds, so one that has been made can seem unstable, most of all where that element is among its competing phases. In our tests, the formation energies of CoSb, Co₂P, Zr₂Co, HfCo₂, FeGe, FeSi and Cr₃Si lay about 0.1 to 0.2 eV per atom above measured ones, but those of Pt's alloys with Cr or Fe (CrPt₃, FePt, FePt₃ and Fe₃Pt) lay about as far below.", "r²SCAN can give a metal moments that are too large, or that the real one lacks, and can choose the wrong order."], "values": {"formation_energy_eV_per_atom": -0.092, "energy_above_hull_meV_per_atom": 45, "cohesive_energy_eV_per_atom": 4.76, "band_gap_eV": 0.0, "states_at_fermi_level_per_eV_per_atom": 0.74, "unenhanced_sommerfeld_coefficient_mJ_per_K2_per_mol_of_atoms": 1.75, "density_g_per_cm3": 6.87, "volume_Å3_per_atom": 12.83, "magnetic_order": "ferrimagnetic", "kind_of_order_is_decided_in_this_method": true, "net_moment_μB_per_formula_unit": 3.67, "dimensions_of_bonding": 3, "is_polar": false, "nearest_neighbours_Å": {"V–Fe": 2.51, "Ti–Fe": 2.62}, "neighbours": {"Ti": "8 Fe at 2.62 Å, 4 Ti at 2.95 Å and 2 V at 2.99 Å", "V1": "8 Fe (4 at 2.51 and 4 at 2.56 Å), 5 V (1 at 2.94 and 4 at 2.95 Å) and 1 Ti at 2.99 Å", "V2": "8 Fe (4 at 2.54 and 4 at 2.55 Å) and 6 V (1 at 2.93, 1 at 2.94 and 4 at 2.95 Å)", "Fe1": "8 V at 2.55 Å and 6 Fe (2 at 2.91 and 4 at 2.95 Å)", "Fe2": "4 V at 2.51 Å, 4 Ti at 2.62 Å and 5 Fe (1 at 2.89 and 4 at 2.95 Å)", "Fe3": "8 V (4 at 2.54 and 4 at 2.56 Å) and 6 Fe (1 at 2.89, 1 at 2.91 and 4 at 2.95 Å)"}, "lowest_mixture_of_other_formulas": [{"formula": "V3Fe", "space_group": "P4/mmm", "share_of_atoms": 0.4, "formation_energy_eV_per_atom": -0.085, "structure_is_by_analogy": true}, {"formula": "TiFe2", "space_group": "Fd-3m", "share_of_atoms": 0.3, "formation_energy_eV_per_atom": -0.218, "structure_is_by_analogy": true}, {"formula": "VFe2", "space_group": "I4/mmm", "share_of_atoms": 0.3, "formation_energy_eV_per_atom": -0.127, "structure_is_by_analogy": true}], "energy_above_that_mixture_meV_per_atom": 45}, "structure": {"cell": {"a": 2.947, "c": 14.772}, "sites": [["Ti", "1a", 0, 0, 0], ["V", "2g", 0, 0, 0.2022], ["V", "2g", 0, 0, 0.401], ["Fe", "1d", 0.5, 0.5, 0.5], ["Fe", "2h", 0.5, 0.5, 0.107], ["Fe", "2h", 0.5, 0.5, 0.3027]], "relaxed_in": "r²SCAN", "before_relaxation": {"source": "a calculated one from the Alexandria database", "space_group": "P4/mmm", "cell": {"a": 2.889, "c": 14.508}, "sites": [["Ti", "1a", 0, 0, 0], ["V", "2g", 0, 0, 0.2024], ["V", "2g", 0, 0, 0.4007], ["Fe", "1d", 0.5, 0.5, 0.5], ["Fe", "2h", 0.5, 0.5, 0.1061], ["Fe", "2h", 0.5, 0.5, 0.3027]]}}, "notes_on_the_results": {"notes": ["The TiFe₂ in the mixture lies 7 meV per atom below a measured form, which is in space group P6_3/mmc (COD 1539904)."]}, "run_times": {"relaxation_and_ground_state": ["The learned potential PET-OMat, first guess at the structure, which DFT may not use (10 atoms): 10 s on 4 vCPUs (AMD EPYC).", "r²SCAN single point, 2 runs (10 atoms, spin-polarised): 32 s (72 k-points) and 69 s (324 k-points, light settings) on 4 vCPUs (AMD EPYC).", "r²SCAN relaxation, 3 runs (spin-polarised): from 17 s (10 atoms, 324 k-points, 7 steps) to 40 s (20 atoms, 243 k-points, 7 steps) on 16 vCPUs (AMD EPYC), summing to 84 s.", "r²SCAN single point, 79 runs (10 atoms): from 13 s (507 k-points, light settings) to 63 s (507 k-points, spin-polarised, light settings) on 4 vCPUs (AMD EPYC), summing to 52 min.", "r²SCAN single point, 10 runs (20 atoms, spin-polarised): from 15 s (196 k-points, light settings) to 32 s (392 k-points) on 16 vCPUs (AMD EPYC), summing to 3.6 min.", "r²SCAN single point with band energies (10 atoms, 676 k-points, bands at 175 k-points, spin-polarised): 21 s on 16 vCPUs (AMD EPYC).", "Together these used 5.0 vCPU-hours."]}}